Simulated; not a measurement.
{"formula": "Rb2KMg2F7", "space_group": "I4/mmm", "property": "Bader charges", "method": {"name": "r²SCAN, with Bader's analysis of the density", "program": "our DFT code", "known_error": "In our tests on over 100 crystals, our DFT code's and VASP's mean charges of an element differed by 0.01 e in the median, and by about 0.3 e at most, in perchlorates, where our DFT code's match a calculation with all the electrons."}, "notes": ["A Bader charge is not an oxidation state: in a salt it's usually smaller, and in an alloy it also counts how the atoms share the space.", "Our own script averages the atoms' charges, and gives any maximum of the density on a bond between two like atoms of a non-metal or metalloid to those atoms.", "The remaining notes are on the crystal's structure and ground state.", "The gap of a halide in r²SCAN is typically 25 to 35% too narrow, by our tests."], "structure": {"cell": {"a": 4.021, "c": 21.761}, "sites": [["Rb", "4e", 0, 0, 0.1855], ["K", "2a", 0, 0, 0], ["Mg", "4e", 0, 0, 0.4088], ["F", "2b", 0, 0, 0.5], ["F", "4e", 0, 0, 0.317], ["F", "8g", 0, 0.5, 0.0904]], "relaxed_in": "r²SCAN", "starting_structure": "a calculated one from the Alexandria database"}, "values": {"mean_charges_e": {"Rb": 0.89, "K": 0.89, "Mg": 1.79, "F": -0.89}, "mean_basin_volumes_Å3": {"Rb": 24.1, "K": 17.0, "Mg": 4.5, "F": 14.5}}, "ground_state": {"method": "r²SCAN", "program": "our DFT code", "energy_above_hull_meV_per_atom": 1, "magnetic_order": "none"}, "run_times": {"this_property": ["Our DFT code, r²SCAN single point with Bader charges (12 atoms, 243 k-points): 12 s on 4 vCPUs (AMD EPYC)."]}}